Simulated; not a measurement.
{"step": "H2* → 2 H*", "covered_by": "F*, 12 in the cell, or 11.8 a nm²", "face": "Ru(0001)", "about": "Part of a network of reactions for the thermal atomic layer deposition of Ru on itself. The slab was cut from the crystal at rev-vdW-DF2's lattice (a = 2.711, c = 4.276 Å), and is 6.4 Å thick, with its lowest 50% of atoms held. In rev-vdW-DF2's tests of this slab with Cl, CO and an adatom, a finer k-mesh than the energies' moved an energy of adsorption by up to 0.01 eV (0.5%), a wider cell (where the site was the same) by 0.01 eV (0.6%), and more held layers by 0.07 eV (3.3%), where the percentages are of those energies' mean size.", "method": "Plane-wave PAW DFT in our DFT code. rev-vdW-DF2 made the structures and vibrations, from starts that learned potentials proposed, and r²SCAN+rVV10, optB88-vdW and RPBE are single points on those structures. optB88-vdW is close kin to rev-vdW-DF2, so their agreement shows little. RPBE has no dispersion, so it binds large fragments too weakly, to the slab and to each other. A star marks what is adsorbed. Energies are electronic, with no zero-point energy unless they say so. PET-MAD ran with D3 dispersion. The slab is Ru64, with its lowest 32 atoms held, in a cell of 1.02 nm² by 22.5 Å, with a dipole correction. Its k-mesh is 2×2 shifted for structures and 3×3 shifted for energies, which are extrapolated from a Gaussian smearing of 0.2 eV. Each energy had a search for lower electronic states. rev-vdW-DF2's also tested for a magnet, and the other methods have spin only where it found one. In a bond or a structure the slab's atoms are marked (s) and the layer's (l), and z is from the slab's highest atom under the layer alone. Atoms count as bonded within 1.22 times the sum of their covalent radii plus 0.1 Å, and hollows of different stacking aren't told apart. Wavenumbers are with the slab held still, so by the reduced mass the stretch of a bond to one of its atoms is too low, by up to about half where that atom is much the lighter. The layer is held still too, so the stretch of a heavy atom's bond to one of its light atoms can be several times too low. The layer's copies are spectators, and whatever the equation names is added to them. Every structure has that same count, which stay whole on the slab but are arranged anew, and its energy is taken against the layer alone, as its own search arranged it, which needn't be the lowest way. What is added can squeeze the spectators into the rest of a small cell, which can cost more than on a wide face at this coverage. Only a metal atom that is added, bare or in a complex, may bond to spectators, and not if one of its ligands is their like. Any other bond to one counts as another species, and so as another step. Whether such a layer would form, or last at a process's temperature, isn't tested here. Each reactant and product is at its lowest found, in a cell of its own with the whole layer. But H2* was sought by landing the free molecule, so a lower form may lie behind a barrier. A path may pass through such a form, and the values still count from the given one.", "the_layer_alone_in_rev-vdW-DF2": {"copies_by_their_bonds": {"F to 3 Ru": 8, "F to 1 Ru": 4}}, "search": "The learned potential PET-MAD began 18 scans and 40 guesses with the bonds half made, tried tops in 112 further arrangements of the spectators, and refined the lowest. DFT tried 3 of its lowest paths, and a lower one may exist. Moves between sites, of the spectators too, are taken to be faster than the step.", "known_errors": ["Against 15 barriers of small molecules on Ru, Rh, Ir and NiAl, derived from measurements (three are those of functionals that match molecular beams, one of them RPBE), the mean absolute error was 0.41 eV (46% of the mean size) in rev-vdW-DF2, 0.50 (55%) in r²SCAN+rVV10, 0.35 (39%) in optB88-vdW and 0.16 (18%) in RPBE. On average rev-vdW-DF2 put the 7 from the gas 0.56 eV (77%) too low, the 5 splittings on the surface 0.29 eV (31%) too low and the 3 recombinations 0.28 eV (22%) too high. In rev-vdW-DF2, 29 differences between them of over 0.2 eV (0.87 on average) were 58% off, and 86% had the right sign. So rev-vdW-DF2 missed our pass mark (0.2 eV and 25%, with differences under 50% off and 85% right in sign). RPBE met it. Trends between faces are barely tested. No measured case had a halogen, a precursor or a large ligand, or was on Mo or a silicide.", "That check is of clean faces. Among spectators only two values were checked, water's binding among O on Ru and CO's barrier to burning among O on Rh (with 0.44 of a layer, against the measured 0.5), and the mean absolute error was 0.18 eV (20% of the mean size) in rev-vdW-DF2, 0.33 (37%) in r²SCAN+rVV10, 0.18 (21%) in optB88-vdW and 0.27 (30%) in RPBE. These are too few for a pass.", "A lower arrangement may exist. A fragment that is no step's reactant has seldom had such a start.", "Of 161 random states and tops on covered faces, a search twice as long from another seed found one lower by over 0.1 eV for 29 (18%), by 1.12 eV at most, and only a higher one for 25. It found one for 1 of the 2 that had none.", "In 14 random cases with no spin in the narrower cells, VASP's r²SCAN+rVV10 gave the saddles' heights over their two ends within 0.008 eV of this program's on average (1.0% of their mean size), and 0.04 eV at worst."], "outcome": "The top is a saddle that was converged on DFT's forces, with a negative curvature along its mode. DFT relaxations from its two sides gave the structures before and after it. Those could stop at 0.05 eV/Å, so either may be a shelf and no true minimum.", "top_above_the_reactants_eV": {"covered": {"rev-vdW-DF2": 0.57, "r²SCAN+rVV10": 0.35, "optB88-vdW": 0.74, "RPBE": 0.98, "range": "0.63 eV, 95% of their mean size (0.39 eV without RPBE)"}, "clean": {"rev-vdW-DF2": 0.04, "r²SCAN+rVV10": 0.02, "optB88-vdW": 0.05, "RPBE": 0.04}}, "top_above_the_free_molecule_eV": {"covered": {"rev-vdW-DF2": 0.51, "r²SCAN+rVV10": 0.3, "optB88-vdW": 0.67, "RPBE": 0.99, "range": "0.69 eV, 112% of their mean size (0.37 eV without RPBE)", "signs": "agree"}, "clean": {"rev-vdW-DF2": -0.49, "r²SCAN+rVV10": -0.67, "optB88-vdW": -0.39, "RPBE": -0.25}}, "top_above_the_products_eV": {"covered": {"rev-vdW-DF2": 0.67, "r²SCAN+rVV10": 0.22, "optB88-vdW": 0.63, "RPBE": 0.95, "range": "0.73 eV, 118% of their mean size (0.45 eV without RPBE)"}, "clean": {"rev-vdW-DF2": 0.75, "r²SCAN+rVV10": 0.79, "optB88-vdW": 0.72, "RPBE": 0.7}}, "reaction_energy_eV": {"covered": {"rev-vdW-DF2": -0.1, "r²SCAN+rVV10": 0.13, "optB88-vdW": 0.12, "RPBE": 0.03, "range": "0.23 eV, of values near zero (0.23 eV without RPBE)", "signs": "differ"}, "clean": {"rev-vdW-DF2": -0.71, "r²SCAN+rVV10": -0.77, "optB88-vdW": -0.67, "RPBE": -0.66}}, "rise_of_the_top_from_the_clean_face_eV": {"rev-vdW-DF2": 1.0, "r²SCAN+rVV10": 0.97, "optB88-vdW": 1.06, "RPBE": 1.24, "range": "0.27 eV, 25% of their mean size (0.09 eV without RPBE)", "signs": "agree"}, "entrance": {"about": "A rough estimate of what it costs to get through the layer. PET-MAD pressed the molecule through the layer onto the slab and lifted it off in several ways, and DFT relaxed only the highest point of the lowest one or two, with the height of its centre held and springs that keep its bonds from stretching far, which can raise it. A point whose layer then moved by over 0.8 Å is passed over, so the easiest way in may be lower. It lay 2.7 Å from the slab. That is no saddle, it includes any rearranging of the layer, and the factor has no entropy.", "above_the_free_molecule_eV": {"rev-vdW-DF2": 0.25, "r²SCAN+rVV10": 0.15, "optB88-vdW": 0.25, "RPBE": 0.53, "range": "0.38 eV, 129% of their mean size (0.10 eV without RPBE)", "signs": "agree"}, "°C": [200, 300, 400], "log10_Boltzmann_factor": {"rev-vdW-DF2": [-2.7, -2.2, -1.9], "r²SCAN+rVV10": [-1.6, -1.3, -1.1], "optB88-vdW": [-2.7, -2.2, -1.9], "RPBE": [-5.6, -4.6, -4.0], "range": [4.0, 3.3, 2.9], "range_without_RPBE": [1.1, 0.9, 0.8]}}, "rates": {"about": "By transition-state theory, at kT/h over the highest in free energy of the top and the two sides, with no tunnelling, diffusion or count of equivalent paths. Where two fragments meet, a constant is per site, and is to be multiplied by both coverages. The adsorbate's atoms vibrate harmonically on a rigid slab, with imaginary modes and those under 50 cm⁻¹ raised to that, which understates the entropy of what is loosely bound. They leave out the layer's own vibrations and the entropy of its arrangements.", "°C": [200, 300, 400], "forward": {"rev-vdW-DF2_zero_point_change_to_the_top_eV": 0.01, "rev-vdW-DF2_prefactor_over_the_top_at_300_°C_per_s": "4.1e+10", "log10_rate_constant_per_s": {"rev-vdW-DF2": [4.6, 5.5, 6.2], "r²SCAN+rVV10": [6.9, 7.4, 7.8], "optB88-vdW": [2.7, 4.0, 4.9], "RPBE": [0.2, 1.9, 3.0], "range": [6.7, 5.5, 4.8], "range_without_RPBE": [4.2, 3.4, 2.9]}}, "backward": {"rev-vdW-DF2_zero_point_change_to_the_top_eV": -0.04, "rev-vdW-DF2_prefactor_over_the_top_at_300_°C_per_s": "1.5e+13", "log10_rate_constant_per_s": {"rev-vdW-DF2": [6.4, 7.6, 8.5], "r²SCAN+rVV10": [11.2, 11.6, 11.9], "optB88-vdW": [6.8, 8.0, 8.9], "RPBE": [3.4, 5.1, 6.4], "range": [7.8, 6.5, 5.5], "range_without_RPBE": [4.8, 4.0, 3.4]}}, "from_the_gas": {"about": "Of an ideal gas that is trapped at every collision, and then either leaves or takes this step, on 15 sites a nm². It assumes a free way to where the path begins, which may be a ready hole in the layer, so the real chance may be orders of magnitude lower, as by the entrance's factor.", "collisions_per_site_and_s_at_10_Pa": [57000.0, 52000.0, 48000.0], "log10_chance_per_collision_if_the_way_in_is_free": {"rev-vdW-DF2": [-7.5, -6.5, -5.8], "r²SCAN+rVV10": [-5.2, -4.6, -4.2], "optB88-vdW": [-9.2, -7.9, -7.0], "RPBE": [-12.6, -10.7, -9.4], "range": [7.4, 6.1, 5.2], "range_without_RPBE": [4.0, 3.3, 2.8]}}}, "in_rev-vdW-DF2": {"apart": {"H2*": "it lies clear of the slab", "H*": "H to 3 Ru"}, "along_the_path": {"before": {"eV_against_the_top_on_the_structures_mesh": -0.55, "parting_H1–H2_Å": 0.81, "bonded": "H to 1 Ru (×2)"}, "top": {"eV_against_the_top_on_the_structures_mesh": 0.0, "parting_H1–H2_Å": 1.89, "bonded": "H to 1 Ru; H to 2 Ru"}, "after": {"eV_against_the_top_on_the_structures_mesh": -0.25, "parting_H1–H2_Å": 2.18, "bonded": "H to 3 Ru; H to 2 Ru"}}, "at_the_top": {"bonds_to_the_slab_Å": {"H1–Ru(s)": [1.63], "H2–Ru(s)": [1.71, 1.91]}, "bader_charge_e": -0.1, "bader_charges_e": {"H1": -0.01, "H2": -0.1}, "work_function_eV": {"the_layer_alone": 7.5, "with_it": 7.54}, "wavenumbers_cm-1": "46i 419 563 703 1580 1896", "to_the_nearest_spectators_Å": ["H1–F(l) 2.24", "H1–F(l) 2.28", "H2–F(l) 2.48"], "structure_Å": "H1 0.00 0.00 1.30; H2 0.19 1.87 1.15; Ru(s) 0.59 0.71 -0.04; Ru(s) -0.73 3.05 -0.03; F(l) -0.85 -1.98 1.88; F(l) -2.01 0.90 1.88; F(l) 2.17 3.17 1.86"}}, "notes": ["H2* is bound differently on the clean face (H to 1 Ru (×2)), so the two faces' values are of unlike states."], "doubts": ["Some of these results are doubtful; see the notes after them."], "notes_on_the_results": {"doubts": ["On PET-MAD 9 of 40 starts of H2* on the clean face broke up, so it may split as it lands. Its state is only the lowest that stayed whole."]}, "run_times": ["a search for a fragment's layers with the learned potential PET-MAD (88 atoms): 1,569 s on 16 vCPUs (AMD EPYC).", "anneals by molecular dynamics, and relaxations with a learned potential, and not DFT (76 atoms): 120 s on one shared H100.", "relaxations with a learned potential, and not DFT (76 atoms): 2 s on one shared H100.", "rev-vdW-DF2 relaxation of a slab in our DFT code, 4 runs (76 atoms): 44 to 110 s each on 16 vCPUs (AMD EPYC).", "rev-vdW-DF2 single point on a slab in our DFT code, with a search for lower electronic states, 3 runs (76 to 78 atoms): 32 to 328 s each on 16 vCPUs (AMD EPYC, Intel Xeon).", "a search for a fragment's poses with the learned potential PET-MAD (66 atoms): 158 s on 16 vCPUs (AMD EPYC).", "a search for a step's saddles with the learned potential PET-MAD, 2 runs (66 to 78 atoms): 365 to 843 s each on 16 vCPUs (AMD EPYC).", "a search for a fragment's poses among spectators with the learned potential PET-MAD (78 atoms): 388 s on 16 vCPUs (Intel Xeon).", "rev-vdW-DF2 search for a saddle and its ends in our DFT code, with the learned potential PET-MAD choosing the steps (78 atoms): 837 s on 16 vCPUs (AMD EPYC).", "r²SCAN+rVV10 single point on a slab in our DFT code, with a search for lower electronic states, 2 runs (76 to 78 atoms): 122 to 354 s each on 16 vCPUs (AMD EPYC, Intel Xeon).", "optB88-vdW single point on a slab in our DFT code, with a search for lower electronic states, 2 runs (76 to 78 atoms): 39 to 41 s each on 16 vCPUs (AMD EPYC).", "RPBE single point on a slab in our DFT code, with a search for lower electronic states, 2 runs (76 to 78 atoms): 35 to 43 s each on 16 vCPUs (AMD EPYC, Intel Xeon).", "rev-vdW-DF2 force constants of an adsorbate by finite differences in our DFT code (78 atoms): 209 s on 16 vCPUs (Intel Xeon)."]}